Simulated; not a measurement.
{"formula": "Nb2S9", "space_group": "P-1", "property": "Seebeck coefficient against doping and temperature", "of": {"carriers": "holes"}, "method": {"name": "Boltzmann equation at a constant relaxation time, on HSE06's bands with spin–orbit coupling, as our own script fitted them to its levels and r²SCAN's", "program": "The DFT code and BoltzTraP2 26.3.1", "known_error": "In our only tests with gaps over 1 eV in r²SCAN, on three oxides and TiCoSb, whose gaps reach 2.2 eV, it fell short of all 14 measured coefficients, typically by a third. Our checks add no k-points between the lines that a note describes, so a value can occasionally be off by several times what they show, above all where many bands cross near an edge, as in a supercell."}, "notes": ["Each mass is that of one parabolic band with as many holes and the same conductivity or Seebeck coefficient.", "The values without an axis are for grains of all orientations side by side. In so low a symmetry the axes are the conductivity's principal ones, which are found anew at each doping and temperature.", "While one sign of carrier conducts, the coefficient depends on how the relaxation time changes with energy, and not on its length. The second set of values has scattering in proportion to the density of states, which in doped crystals missed measurements by more, nearly always falling short, and sometimes had the wrong sign.", "The highest power factor is sought among the dopings of 10¹⁷ to 10²¹ per cm³ that give the coefficient the carriers' own sign, and leave the Fermi level within 0.5 eV of the gap.", "Doping only moves the Fermi level in the static crystal's bands, which is crude at 10²¹ per cm³. Phonon drag and polarons are left out, and whether the crystal can be so doped or so heated isn't calculated.", "The remaining notes are on the crystal's structure and ground state.", "The gap in r²SCAN+rVV10 is typically 20 to 30% too narrow, by our tests."], "structure": {"cell": {"a": 7.793, "b": 8.143, "c": 7.886, "alpha": 98.66, "beta": 91.12, "gamma": 94.31}, "sites": [["Nb", "2i", 0.0921, 0.1371, 0.1006], ["Nb", "2i", 0.4133, 0.3958, 0.3591], ["S", "2i", 0.0087, 0.5847, 0.7934], ["S", "2i", 0.0323, 0.8592, 0.1928], ["S", "2i", 0.0916, 0.3104, 0.4102], ["S", "2i", 0.1781, 0.0031, 0.8114], ["S", "2i", 0.2301, 0.4304, 0.084], ["S", "2i", 0.3503, 0.6933, 0.4632], ["S", "2i", 0.3978, 0.0927, 0.2061], ["S", "2i", 0.4258, 0.3343, 0.6635], ["S", "2i", 0.4398, 0.7371, 0.8947]], "relaxed_in": "r²SCAN+rVV10", "starting_structure": "a guess, made by putting other elements into another crystal's structure, and relaxing or resizing it with learned potentials"}, "values": {"net_doping_per_cm3": [1e+18, 1e+19, 1e+20, 1e+21], "seebeck_coefficient_microvolt_per_K": {"300 K": [625, 427, 236, 63], "600 K": [689, 490, 292, 89], "900 K": [720, 522, 323, 123]}, "seebeck_coefficient_with_scattering_by_density_of_states_microvolt_per_K": {"300 K": [554, 357, 165, 13], "600 K": [643, 445, 248, 62], "900 K": [693, 495, 297, 112]}, "seebeck_coefficient_by_axis_microvolt_per_K": {"best conducting": {"300 K": [620, 422, 231, 57], "600 K": [686, 487, 289, 90], "900 K": [726, 527, 329, 136]}, "second": {"300 K": [632, 434, 242, 72], "600 K": [694, 496, 297, 92], "900 K": [716, 518, 318, 110]}, "third": {"300 K": [627, 430, 236, 58], "600 K": [685, 486, 288, 79], "900 K": [711, 513, 314, 111]}}, "conductivity_over_relaxation_time_1e18_per_ohm_m_s": {"300 K": [0.0082, 0.081, 0.76, 4.8], "600 K": [0.0046, 0.045, 0.44, 3.1], "900 K": [0.0031, 0.031, 0.3, 2.3]}, "conductivity_over_relaxation_time_by_axis_1e18_per_ohm_m_s": {"best conducting": {"300 K": [0.013, 0.13, 1.2, 7.2], "600 K": [0.0068, 0.067, 0.65, 4.5], "900 K": [0.0047, 0.047, 0.45, 3.5]}, "second": {"300 K": [0.0083, 0.083, 0.78, 5.2], "600 K": [0.0049, 0.049, 0.47, 3.5], "900 K": [0.0034, 0.034, 0.33, 2.5]}, "third": {"300 K": [0.0035, 0.035, 0.33, 2.0], "600 K": [0.002, 0.02, 0.19, 1.3], "900 K": [0.0013, 0.013, 0.13, 0.93]}}, "undoped_seebeck_coefficient_microvolt_per_K": {"900 K": -440}, "undoped_seebeck_coefficient_with_scattering_by_density_of_states_microvolt_per_K": {"900 K": -258}, "undoped_seebeck_coefficient_by_axis_microvolt_per_K": {"best conducting": {"900 K": -534}, "second": {"900 K": null}, "third": {"900 K": null}}, "undoped_conductivity_over_relaxation_time_1e18_per_ohm_m_s": {"900 K": 2e-05}, "undoped_conductivity_over_relaxation_time_by_axis_1e18_per_ohm_m_s": {"best conducting": {"900 K": 3e-05}, "second": {"900 K": 1.6e-05}, "third": {"900 K": 1.5e-05}}, "undoped_carriers_of_each_sign_per_cm3": {"900 K": 2200000000000000.0}, "fermi_level_below_the_valence_band_top_eV": {"300 K": [-0.13, -0.07, 0.0, 0.08], "600 K": [-0.32, -0.2, -0.08, 0.06], "900 K": [-0.53, -0.35, -0.17, 0.03]}, "conductivity_mass_in_electron_masses": {"300 K": [3.5, 3.5, 3.7, 5.9], "600 K": [6.2, 6.2, 6.4, 9.1], "900 K": [9.0, 9.0, 9.3, 12]}, "seebeck_mass_in_electron_masses": {"300 K": [2.8, 2.8, 2.8, 2.1], "600 K": [2.3, 2.3, 2.2, 1.6], "900 K": [1.9, 1.9, 1.9, 1.6]}, "highest_power_factor_over_relaxation_time_1e10_W_per_m_K2_s": {"300 K": 4.7, "600 K": 4.7, "900 K": 4.6}, "doping_at_that_power_factor_per_cm3": {"300 K": 2e+20, "600 K": 3e+20, "900 K": 4e+20}, "seebeck_coefficient_at_that_power_factor_microvolt_per_K": {"300 K": 173, "600 K": 196, "900 K": 197}, "gap_of_these_bands_eV": 2.04}, "ground_state": {"method": "r²SCAN+rVV10", "program": "dft", "energy_above_hull_meV_per_atom": 26, "magnetic_order": "none"}, "notes_on_the_results": {"notes": ["The bands are r²SCAN's, corrected by a fit to HSE06's own levels at 48 k-points. Near the edges the fit misses a point that is left out of it by about 7 meV, on average.", "The bands have a gap of 2.04 eV, against a gap of 1.34 eV in r²SCAN with spin–orbit coupling.", "Within 0.3 eV of their top, the valence bands have maxima at the zone-boundary point k = (0, 0.5, −0.5) (one valley) and at the zone-boundary point k = (0.5, −0.5, 0.5) (one valley, 0.29 eV lower). Here k is in the reciprocal axes of the conventional cell. Valleys with a barrier of under 15 meV between them count as one. Where two bands cross, the interpolation can make the crossing look like a valley.", "The sums count the calculated bands' states within 1.2 eV of the band edges, with BoltzTraP2's limit on the Fermi function's argument (fd._FD_XMAX) set to 60. For the second set, our script finds the mean squared velocity at each energy in bins of 0.005 meV, on up to eight randomly shifted k-meshes.", "BoltzTraP2 interpolated the bands from 520 k-points that symmetry leaves distinct, and misses further points near the edges by about 1 meV. The crystal's lattice planes lie up to 8.0 Å apart, so each k-point near a band edge was put on a line of 12 across the zone, at right angles to those planes. As a check, the sums were repeated with lines of half as many, and with a Fourier series that is smoother from one line to the next, each time with other random shifts. That changes the given tables of Seebeck coefficients and conductivities by 1% or less, with a coefficient's size taken as at least 86 μV/K and at most 500. Any that it changes by over 5%, or doesn't give, is null, as is an axis's coefficient wherever its conductivity is. So is any mass or power factor that rests on one, or itself changes by over 10%, or whose best doping isn't settled.", "The undoped values hang on the gap, and the coefficient above all on the assumption that electrons and holes have the same relaxation time. At 900 K they hold only for a perfect crystal, since a real one's defects can outnumber so few carriers. At 300 and 600 K so few carriers cross the gap that they aren't given."]}, "run_times": {"this_property": ["r²SCAN single point (22 atoms, 3×3×3 k-mesh): 8 s on 4 vCPUs (AMD EPYC).", "r²SCAN single point (22 atoms, 90 k-points): 12 s on 16 vCPUs (AMD EPYC).", "r²SCAN single point with band energies, 3 runs (22 atoms, 3×3×3 k-mesh): from 7 s (bands at 15 k-points) to 18 s (bands at 107 k-points) on 16 vCPUs (AMD EPYC), summing to 35 s.", "r²SCAN+SOC single point with band energies, 5 runs (22 atoms, 3×3×3 k-mesh): from 18 s (bands at 6 k-points) to 67 s (bands at 87 k-points) on 16 vCPUs (AMD EPYC), summing to 3.8 min.", "Gaussian-process model of a hybrid's correction to the bands, 4 runs: 1 to 2 s each on 4 vCPUs (AMD EPYC), summing to 7 s.", "HSE06+SOC single point with band energies, 3 runs (22 atoms, 8 k-points, light settings): from 1.9 min (bands at 12 k-points) to 2.5 min (bands at 18 k-points) on 32 vCPUs (AMD EPYC), summing to 6.4 min.", "r²SCAN+SOC single point with band energies, 5 runs (22 atoms, 3×3×3 k-mesh): from 60 s (bands at 73 k-points) to 95 s (bands at 74 k-points) on 16 vCPUs (Intel Xeon), summing to 5.9 min.", "BoltzTraP2, band interpolation and Boltzmann transport, 3 runs (22 atoms, 15 bands): from 13 s to 13 s (both of those: 520 irreducible k-points) on 4 vCPUs (AMD EPYC), summing to 39 s.", "BoltzTraP2, band interpolation and search for valleys (22 atoms, 15 bands, 160 irreducible k-points): 3 s on 4 vCPUs (AMD EPYC).", "Together these used 6.3 vCPU-hours."]}}